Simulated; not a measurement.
{"material": "amorphous Ta₇₇Nb₂₃ oxide", "family": "optical oxide films and glasses", "design": {"base": "Ta", "second": "Nb", "second_percent": 23, "third": null, "third_percent": 0, "fourth": null, "fourth_percent": 0}, "nominal_atomic_percent": {"Nb": 6.57, "O": 71.43, "Ta": 22.0}, "method": "One cell of this glass, which learned potentials quenched from the melt and DFT then relaxed. One cell's values scatter about the glass's. Springs kept the hot anions from pairing. So fast a quench leaves more disorder than a real glass has, and the composition may really crystallise or unmix. VASP then calculated the cells in r²SCAN+rVV10 at one k-point, without spin. A cell counts as relaxed if no force is over 0.15 eV/Å. A learned potential proposes how the ions follow a strain or a field, and directions in which it slides are pinned. That can leave one cell's modulus a fifth too high. The moduli are Voigt's averages, an upper bound. Neighbours are counted within 1.32 times the cation's usual distance to its three nearest anions, and their means are over the cations. The mean bond length averages each kind of bond's median. The formation energy is from the elements' crystals and molecules, whose runs had their own cutoff and k-meshes, with no correction. The electrons' responses are plain r²SCAN's. The spectrum is of independent electrons on a finer mesh, with the empty bands raised by HSE06's shift. Tauc's line is fitted where α is 30,000 to 200,000 per cm, and no gap is given where it ends well below the cells' lowest transitions. The index is at 633 nm, from ε∞ in a finite field, with that spectrum's dispersion.", "check_against_measurements": {"summary": "Against measurements on dense films and bulk glasses of oxides and oxynitrides, this method's mean error, and its root-mean-square error in a change, were: density 1% low and 5% (45 cases); Young's modulus 18% low and 21% (29 cases); index 1% high and 3% (34 cases); dielectric constant κ 3% low and 37% (76 cases); Tauc gap 13% low and 23% (31 cases, and 1 with no value). Over amorphous materials of all sorts, they were 1% high and 2% for 50 bond lengths, and 1% high and 13% for 53 coordination numbers. No formation energy or thermal conductivity was compared.", "properties": {"density": {"bar": "met", "least_change_taken_as_resolved": "12%"}, "Young's modulus": {"bar": "missed, with an error in a change of 21% (23% among films), against a bar of 11% and 64% for predicting no change", "least_change_taken_as_resolved": "26%"}, "refractive index": {"bar": "missed, with an error in a change of 4.1% among films, against a bar of 3.5% and 19% for predicting no change", "least_change_taken_as_resolved": "7%"}, "dielectric constant κ": {"bar": "missed, with an error in a change of 37% (45% among films), against a bar of 15% and 90% for predicting no change", "least_change_taken_as_resolved": "57%"}, "Tauc gap": {"bar": "missed, with an error in a change of 23%, against a bar of 9% and 39% for predicting no change", "least_change_taken_as_resolved": "26%"}, "mean bond length": {"bar": "missed, with an error in a change of 2.7% among films, against a bar of 2% and 22% for predicting no change", "least_change_taken_as_resolved": "4%"}, "mean coordination number": {"bar": "missed, with an error in a change of 13% (15% among films), against a bar of 10% and 69% for predicting no change", "least_change_taken_as_resolved": "17%"}}}, "atoms_in_the_cell": {"Nb": 7, "O": 70, "Ta": 21}, "density_g_per_cm3": 6.523, "youngs_modulus_gpa": 82.332, "mean_coordination": 5.607, "mean_bond_length_angstrom": 1.956, "formation_energy_ev_per_atom": -2.974, "static_dielectric_constant": 19.716, "refractive_index": 2.106, "tauc_gap_ev": 4.376, "bulk_modulus_gpa": 63.757, "shear_modulus_gpa": 32.042, "electronic_dielectric_constant": 4.237, "hse06_gap_between_levels_at_gamma_ev": 4.291, "failures": [], "structure_from_the_learned_potential": {"cubic_cell_side_angstrom": 11.25, "positions_angstrom": {"Nb": [[0.074, 6.428, 10.57], [4.517, 3.036, 3.47], [6.719, 9.797, 5.857], [5.712, 6.37, 4.793], [2.014, 5.607, 4.378], [9.454, 9.567, 7.176], [7.324, 7.425, 1.571]], "O": [[0.695, 4.877, 3.268], [0.086, 8.332, 10.223], [3.186, 2.353, 10.876], [8.631, 9.583, 5.495], [4.427, 4.056, 1.689], [5.412, 1.059, 0.3], [2.875, 6.581, 2.802], [9.0, 7.301, 2.237], [4.678, 9.32, 0.415], [0.838, 0.756, 2.83], [5.012, 3.935, 10.044], [0.465, 7.431, 3.653], [2.348, 11.13, 7.361], [5.185, 10.534, 6.762], [4.483, 10.9, 2.677], [8.901, 3.4, 9.885], [10.26, 1.872, 7.782], [6.655, 1.83, 9.442], [2.15, 9.576, 2.918], [1.323, 4.923, 10.859], [10.89, 10.776, 6.912], [3.179, 1.91, 2.67], [5.995, 8.411, 4.935], [6.158, 2.317, 3.07], [5.094, 4.708, 4.127], [4.434, 2.2, 5.25], [8.915, 0.845, 10.087], [7.293, 5.534, 0.653], [0.621, 11.161, 9.402], [7.847, 3.15, 7.197], [8.873, 5.78, 7.27], [9.495, 0.638, 3.163], [5.207, 8.762, 9.18], [10.52, 4.211, 6.323], [2.653, 9.375, 9.54], [10.927, 10.583, 0.725], [10.411, 7.985, 6.911], [7.393, 7.861, 10.818], [8.43, 2.885, 4.53], [9.64, 5.794, 4.636], [6.861, 9.194, 1.965], [6.935, 3.211, 0.499], [7.36, 0.465, 1.77], [2.744, 3.929, 4.658], [9.71, 4.619, 1.89], [6.963, 0.196, 4.73], [9.673, 5.775, 10.767], [1.179, 2.48, 8.987], [2.289, 8.195, 0.4], [4.343, 0.098, 9.3], [1.533, 2.092, 6.394], [7.214, 5.465, 5.281], [6.964, 10.583, 10.712], [9.051, 9.385, 9.089], [9.082, 2.187, 1.056], [8.146, 0.184, 7.452], [5.501, 6.493, 6.929], [4.844, 6.553, 0.158], [7.27, 8.923, 7.504], [3.364, 6.708, 9.139], [3.15, 4.699, 7.169], [6.233, 6.728, 2.909], [0.266, 6.858, 1.26], [3.692, 6.548, 5.2], [1.164, 6.139, 5.941], [3.263, 8.423, 7.083], [0.249, 5.995, 8.67], [4.067, 2.324, 8.006], [0.377, 2.247, 0.625], [2.291, 11.048, 0.547]], "Ta": [[3.724, 6.554, 7.221], [7.782, 1.377, 3.615], [5.689, 10.58, 1.3], [3.924, 7.961, 10.463], [8.707, 4.123, 0.311], [7.521, 1.326, 11.249], [5.477, 4.725, 0.359], [3.192, 2.947, 6.457], [1.697, 7.858, 2.26], [1.51, 3.06, 10.667], [8.65, 4.307, 5.947], [10.631, 0.907, 1.664], [1.1, 9.892, 10.613], [4.728, 1.847, 9.746], [8.485, 1.748, 8.369], [2.59, 0.124, 2.324], [0.661, 0.95, 7.694], [10.714, 6.06, 6.994], [10.385, 6.019, 2.993], [7.219, 9.144, 9.53], [3.738, 10.073, 7.905]]}}, "structure_relaxed_by_dft": {"cubic_cell_side_angstrom": 11.235, "positions_angstrom": {"Nb": [[0.127, 6.425, 10.557], [4.503, 3.037, 3.461], [6.721, 9.806, 5.827], [5.729, 6.362, 4.801], [2.01, 5.632, 4.354], [9.443, 9.562, 7.161], [7.326, 7.413, 1.587]], "O": [[0.669, 4.824, 3.303], [0.07, 8.32, 10.206], [3.142, 2.306, 10.876], [8.64, 9.585, 5.47], [4.407, 4.092, 1.72], [5.394, 1.058, 0.307], [2.871, 6.482, 2.697], [8.977, 7.315, 2.332], [4.64, 9.286, 0.378], [0.835, 0.748, 2.814], [4.969, 3.911, 10.043], [0.61, 7.339, 3.738], [2.356, 11.157, 7.354], [5.193, 10.531, 6.737], [4.483, 10.846, 2.673], [8.874, 3.368, 9.942], [10.231, 1.897, 7.788], [6.637, 1.831, 9.442], [2.138, 9.534, 2.918], [1.385, 4.949, 10.879], [10.864, 10.789, 6.915], [3.185, 1.88, 2.648], [6.018, 8.413, 4.9], [6.139, 2.308, 3.025], [5.179, 4.652, 4.216], [4.436, 2.141, 5.215], [8.913, 0.833, 10.106], [7.28, 5.543, 0.643], [0.631, 11.182, 9.395], [7.822, 3.157, 7.216], [8.893, 5.76, 7.331], [9.485, 0.616, 3.164], [5.19, 8.738, 9.126], [10.522, 4.194, 6.296], [2.641, 9.366, 9.5], [10.924, 10.536, 0.731], [10.427, 7.991, 6.9], [7.39, 7.857, 10.813], [8.409, 2.917, 4.527], [9.764, 5.926, 4.768], [6.851, 9.18, 1.936], [6.901, 3.225, 0.52], [7.351, 0.429, 1.749], [2.768, 3.93, 4.611], [9.619, 4.636, 2.006], [6.977, 0.218, 4.701], [9.735, 5.718, 10.823], [1.17, 2.52, 8.952], [2.25, 8.108, 0.343], [4.348, 0.078, 9.292], [1.498, 2.099, 6.335], [7.306, 5.555, 5.279], [6.933, 10.568, 10.676], [9.048, 9.391, 9.081], [9.013, 2.203, 1.152], [8.129, 0.184, 7.455], [5.371, 6.486, 6.862], [4.817, 6.532, 0.092], [7.282, 8.903, 7.468], [3.277, 6.714, 9.043], [3.205, 4.642, 7.128], [6.177, 6.703, 2.871], [0.211, 6.871, 1.334], [3.689, 6.567, 5.065], [1.34, 6.146, 6.061], [3.207, 8.456, 7.007], [0.224, 6.001, 8.67], [4.017, 2.289, 8.0], [0.313, 2.244, 0.581], [2.318, 10.993, 0.541]], "Ta": [[3.557, 6.552, 7.11], [7.781, 1.406, 3.574], [5.662, 10.545, 1.261], [3.897, 7.932, 10.381], [8.693, 4.131, 0.375], [7.497, 1.345, 0.015], [5.456, 4.723, 0.361], [3.192, 2.906, 6.408], [1.72, 7.814, 2.231], [1.492, 3.073, 10.649], [8.645, 4.296, 5.972], [10.616, 0.885, 1.663], [1.091, 9.886, 10.594], [4.694, 1.843, 9.736], [8.47, 1.743, 8.388], [2.598, 0.092, 2.328], [0.664, 0.979, 7.675], [10.703, 6.069, 6.951], [10.388, 6.039, 3.04], [7.211, 9.126, 9.504], [3.739, 10.066, 7.878]]}}, "run_times": ["melt and quench on the learned potential PET-MAD-S 1.6 (with VASP's single points, to correct its pressure), 6 runs (98 atoms): 7,045 to 9,386 s each on 4 vCPUs (AMD EPYC).", "r²SCAN+rVV10 relaxation in VASP, 6 runs (98 atoms): 424 to 1,034 s each on 16 vCPUs (AMD EPYC, Intel Xeon).", "r²SCAN response to a field in VASP, 4 runs (98 atoms): 1,838 to 2,974 s each on 16 vCPUs (AMD EPYC, Intel Xeon).", "r²SCAN+rVV10 force constants in VASP, 4 runs (98 atoms): 598 to 805 s each on 16 vCPUs (AMD EPYC, Intel Xeon).", "r²SCAN+rVV10 elastic constants in VASP, 6 runs (98 atoms): 1,025 to 1,674 s each on 16 vCPUs (AMD EPYC, Intel Xeon).", "HSE06 levels in VASP, 4 runs (98 atoms): 252 to 311 s each on 16 vCPUs (AMD EPYC, Intel Xeon).", "r²SCAN optical spectrum in VASP, 4 runs (98 atoms): 658 to 973 s each on 16 vCPUs (AMD EPYC, Intel Xeon).", "r²SCAN response to a field in VASP (again, by damped steps, as the Born charges had missed their sum rule) (98 atoms): 5,507 s on 16 vCPUs (AMD EPYC)."]}